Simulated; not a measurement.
{"formula": "Mn2Pd3O8", "space_group": "C2/m", "property": "orbital make-up of the electronic states", "method": {"name": "r²SCAN+U (U = 1.7 eV on Mn), with Löwdin's projections of the states", "program": "our DFT code", "known_error": "In our tests on eleven compounds of Cr to Ni, VASP's U, which acts on other orbitals than our DFT code's, gave the d states 1 to 9 points more of the valence edge, in one made the lowest empty state another band's, and moved the d states' centre up by up to 0.4 eV and the anion's p down by up to 0.6 in the five where those were compared, while another choice of orbitals often changes a share by 10 to 60% of itself."}, "notes": ["Our DFT code projects the states on free atoms' orbitals, made orthogonal by Löwdin's method, and our own script averages over energy, so counts and shares are approximate.", "A shell's centre is the mean energy of the middle 80% of its filled states, over all its element's atoms, and its marks are the means around their 10% and 90% points. Its count includes its share of the bonds, so a formally empty shell has one too.", "What a shell has below the lowest energy that is counted, as in the 2s bands of N, O and F, is left out, so its count can be short.", "Energies are from the valence-band top, and states are counted down to −12 eV. A shell may have gaps between its marks, so its centre is a mean and needn't be a level. Weight in a distant band can pull a mark far out, and the centre too.", "The U lowers the filled states of the shell that it acts on and raises the empty ones, so these figures depend on its size.", "The shares of the highest filled and the lowest empty state are means over any states that are degenerate with them. Those within 0.3 eV can differ, since a flatter band nearby can outweigh that state.", "The rest of the states lies in shells that aren't named, such as most elements' outer s, or in no orbital, as between the atoms. Most metals' empty p shells aren't projected on, so their neighbours' counts and shares take in part of that weight.", "The remaining notes are on the crystal's structure and ground state.", "In our tests on oxides of divalent Mn or Ni, the gap in r²SCAN with a U was mostly too narrow, by up to 1.8 eV.", "r²SCAN+U can choose the wrong magnetic order, or give one to a crystal that really has none."], "values": {"filled_shells": {"Mn 3d": {"electrons_per_atom": 5.1, "centre_eV": -2.41, "lower_mark_eV": -4.9, "upper_mark_eV": -0.4}, "Pd 4d": {"electrons_per_atom": 7.9, "centre_eV": -4.17, "lower_mark_eV": -6.8, "upper_mark_eV": -1.3}, "O 2p": {"electrons_per_atom": 4.9, "centre_eV": -3.78, "lower_mark_eV": -6.6, "upper_mark_eV": -1.0}}, "shares_within_0.3_eV_of_the_valence_band_top_percent": {"O 2p": 50, "Mn 3d": 33, "Pd 4d": 13, "the rest": 4}, "shares_within_0.3_eV_of_the_conduction_band_bottom_percent": {"Pd 4d": 45, "O 2p": 41, "Mn 3d": 4, "the rest": 10}, "shares_of_the_highest_filled_state_percent": {"O 2p": 50, "Mn 3d": 44, "Pd 4d": 4, "the rest": 2}, "shares_of_the_lowest_empty_state_percent": {"Pd 4d": 46, "O 2p": 39, "Mn 3d": 3, "the rest": 12}}, "structure": {"cell": {"a": 10.185, "b": 5.988, "c": 5.169, "beta": 104.13}, "sites": [["Mn", "4i", 0.2918, 0, 0.8887], ["Pd", "2a", 0, 0, 0], ["Pd", "4h", 0, 0.2523, 0.5], ["O", "4i", 0.1034, 0, 0.3825], ["O", "4i", 0.3948, 0, 0.6021], ["O", "8j", 0.1186, 0.2267, 0.8742]], "relaxed_in": "r²SCAN+U (U = 1.7 eV on Mn)", "starting_structure": "a calculated one from the Alexandria database"}, "ground_state": {"method": "r²SCAN+U", "program": "our DFT code", "energy_above_hull_meV_per_atom": 116, "magnetic_order": "antiferromagnetic"}, "run_times": {"this_property": ["Our DFT code, r²SCAN+U single point with density of states (13 atoms, 5×5×5 k-mesh, 11×11×11 k-mesh for the density of states, spin-polarised): 1.9 min on 16 vCPUs (AMD EPYC)."]}}